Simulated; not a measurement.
{"material": "amorphous SiO₂/largely crystalline HfO₂ with an oxide layer of 50% Ge and 50% Sr, at 3.6×10¹⁴ cations/cm²", "family": "thinner and thicker dipole layers between amorphous silica and largely crystalline hafnia", "design": {"dopant": "Sr", "codopant": "Ge", "share": 50, "cations": 4}, "added_cations_1e14_per_cm2": {"Ge": 1.81, "Sr": 1.81}, "method": "Learned potentials made this structure. NEP89 quenched the two films, and PET-MAD relaxed them, and then, with every mass set to 25 u, melted the middle of the stack at 5000 K, held it at 3200 K for 4.5 ps, cooled it to 1400 K in 9 ps and then to 100 K, and relaxed it. r²SCAN at 500 eV (PAW, Γ point, dipole correction) then relaxed it for up to 12 steps, towards 0.12 eV/Å. Atoms tagged 0 stayed where the potentials put them, and those tagged 2 moved as one body. The undoped stacks' and crystalline oxides' values were calculated beforehand in the DFT code, with the same PAW files. A threshold shift is the vacuum step of a blank, which is the same stack with a layer of HfO₂, less this stack's. The blank's layer has as many cations as this one. What HSE06 adds to the blank is taken from a blank with eight. No cell was tested for whether bonds still join the silica to the hafnia.", "check_against_measurements": "At this dose the method failed its check. With La, Al and Y, mean shifts from the blank were 0.165 V off, where predicting no shift gives 0.166, though the three came out in the measured order. From the stack with no layer, which wasn't the check's zero, they were 0.05 V off. The measured values were interpolated or scaled from other doses, and the other elements and quantities are unchecked at this one. No measured shift was compared for Ge. Measured with Sr alone, in other stacks: the most negative of five caps of unknown dose (Kirsch et al., Applied Physics Letters, 2008), whose shifts were 0.25 to 0.6 V in size (Sivasubramani et al., VLSI Symposium 2007).", "limits": "There is no silicon channel, gate metal or fixed charge, and the layer was put at the interface by hand. The potentials have no explicit long-range electrostatics. PET-MAD's energies favour large dipoles more than r²SCAN's do, so it probably exaggerates differences between layers. The slab's free faces can set its gap. The melt's height is fixed by an assumed volume for each oxide, which the added thickness mostly repeats.", "note": "This is one small glass. Its step scatters from glass to glass by 0.6 to 1.2 V, depending on the layer, so only the mean of many is a prediction. A state's shares are as the DFT code divides it among the atoms, and another division would give other shares.", "zero_of_the_shifts": "The blank only adds HfO₂ to HfO₂, which should shift nothing, yet its vacuum step lies 0.21 ± 0.05 V from that of the stack with no layer, for an unknown cause. So the zero of these shifts is unsure by about that much, and those from the blank were mostly more negative than the measured ones.", "threshold_shift_of_all_cells_V": {"mean": -0.44, "standard_error": 0.072, "cells": 128, "mean_from_the_stack_with_no_layer": -0.226}, "r2SCAN": {"vacuum_step_hafnia_less_silica_eV": -1.027, "slab_gap_eV": 4.1, "highest_filled_state_shares": {"O": 0.94, "Si": 0.01, "Hf": 0.0, "Ge": 0.03, "Sr": 0.02}, "lowest_empty_state_shares": {"O": 0.39, "Si": 0.0, "Hf": 0.61, "Ge": 0.0, "Sr": 0.0}, "threshold_shift_V": -1.053, "largest_force_left_eV_per_angstrom": 0.076, "dopants": {"Ge": {"effective_coordination_number": 3.93, "oxygen_bond_angstrom": 1.759, "share_of_its_oxygens_on_Si": 0.38, "share_of_its_oxygens_on_Hf": 0.5}, "Sr": {"effective_coordination_number": 5.29, "oxygen_bond_angstrom": 2.46, "share_of_its_oxygens_on_Si": 0.42, "share_of_its_oxygens_on_Hf": 0.75}}, "Si_O_Si_bridges": 42, "oxygens_on_one_Si": 12, "O_O_bonds": 0}, "structure_from_the_learned_potentials": {"cell_angstrom": [10.5, 10.5, 28.0], "elements": "O O O O O Si O Si O O O O Si O Si O Si O Si O O O O Si O Si Si Si O Si O O O Si O Si Si O Si Si O O Si O O Si O Si O O O O O O O Si Si O O O O Si O O O O O O Si O O Si O Hf O O O O Hf Hf O O Hf O O Hf O O Hf O Hf O O O O O Hf O Hf O O O O O O O Hf O O O Hf Hf Hf O O Hf O Hf Hf O O O Hf Hf Hf O O O O O O Hf Hf Hf O O Hf O O O O O O Hf O Ge O O Sr Sr O O O Ge", "tags": "0001011101010110011000000001011011100000001011011100110001011111101111011222212112112211212122221211222212212112211212122211112221121112111112121111111111", "positions_angstrom": [[1.98, 3.914, 8.087], [7.871, 2.614, 8.205], [5.545, 5.747, 6.709], [4.995, 8.033, 10.448], [4.013, 0.08, 6.129], [1.622, 1.729, 11.875], [6.252, 5.226, 10.127], [0.774, 4.763, 11.913], [9.98, 6.447, 5.327], [7.836, 3.846, 14.174], [4.756, 4.007, 8.476], [7.263, 0.236, 12.46], [0.583, 4.335, 8.816], [7.241, 9.494, 10.119], [4.02, 8.792, 11.488], [0.914, 9.46, 9.066], [7.845, 2.907, 6.59], [1.116, 3.226, 11.983], [2.055, 10.475, 9.661], [8.814, 4.104, 6.068], [8.344, 1.584, 5.754], [6.611, 7.559, 8.386], [1.002, 4.284, 5.673], [5.262, 9.753, 6.745], [1.362, 9.98, 6.552], [8.335, 0.04, 6.277], [10.143, 5.045, 6.167], [7.412, 2.672, 15.181], [5.351, 8.254, 6.121], [4.605, 2.473, 11.69], [5.872, 2.325, 15.483], [2.798, 0.661, 8.38], [9.988, 5.049, 12.858], [8.194, 10.371, 11.195], [4.102, 10.343, 16.639], [9.176, 7.733, 5.965], [5.084, 4.227, 6.907], [10.095, 8.07, 7.262], [2.203, 3.553, 6.499], [0.196, 9.522, 7.618], [6.27, 3.27, 6.339], [4.989, 9.603, 8.332], [5.779, 0.309, 13.06], [9.394, 0.018, 7.532], [8.669, 1.178, 10.332], [5.257, 3.99, 10.002], [2.123, 1.965, 6.194], [2.152, 7.041, 13.388], [8.324, 1.385, 14.865], [5.626, 2.408, 10.381], [6.756, 10.362, 6.616], [8.835, 9.25, 5.348], [0.821, 7.914, 13.063], [4.813, 10.075, 11.973], [10.26, 2.956, 8.989], [2.582, 0.539, 6.781], [6.294, 7.138, 6.838], [2.744, 9.379, 10.65], [7.734, 7.048, 6.158], [3.505, 7.875, 12.775], [8.423, 3.756, 10.666], [8.575, 5.225, 13.745], [8.713, 6.622, 10.145], [1.963, 5.728, 12.448], [1.167, 1.019, 10.492], [10.331, 5.324, 7.77], [4.225, 4.044, 11.317], [0.721, 5.113, 10.277], [8.763, 2.605, 9.582], [5.365, 1.897, 12.985], [3.7, 4.014, 6.09], [6.014, 8.722, 9.358], [7.897, 3.002, 16.746], [1.942, 7.441, 21.145], [5.44, 0.758, 22.673], [0.192, 1.072, 20.847], [5.439, 3.565, 22.611], [1.952, 7.543, 19.022], [8.943, 2.191, 21.14], [5.344, 1.354, 17.155], [0.08, 2.257, 16.95], [1.94, 0.758, 22.668], [3.475, 3.745, 18.46], [5.346, 10.391, 18.856], [5.444, 8.818, 22.619], [5.443, 7.442, 21.15], [5.42, 7.762, 18.802], [9.497, 9.655, 11.88], [3.693, 10.107, 22.244], [1.803, 10.124, 18.36], [0.194, 10.109, 22.243], [5.283, 7.267, 15.723], [3.692, 1.073, 20.853], [8.942, 6.006, 22.67], [5.437, 6.005, 22.673], [7.196, 8.85, 20.668], [0.36, 9.759, 13.795], [0.192, 6.325, 20.851], [9.07, 0.958, 16.675], [9.234, 4.946, 18.23], [1.94, 6.005, 22.666], [3.692, 6.325, 20.85], [1.938, 3.566, 22.606], [7.191, 6.326, 20.858], [9.233, 10.143, 18.335], [3.685, 3.595, 20.656], [0.189, 4.854, 22.235], [3.315, 8.113, 17.01], [0.192, 8.846, 20.665], [1.659, 4.749, 17.825], [0.177, 3.463, 18.496], [3.688, 4.855, 22.237], [5.441, 2.191, 21.144], [8.903, 2.454, 19.069], [7.586, 5.831, 12.602], [7.193, 10.108, 22.249], [6.827, 5.59, 17.613], [1.941, 2.19, 21.137], [7.254, 9.334, 18.526], [1.945, 8.816, 22.614], [8.941, 3.567, 22.609], [0.187, 3.596, 20.652], [2.073, 6.571, 17.047], [4.053, 8.832, 15.191], [0.242, 8.833, 18.581], [0.194, 7.408, 17.029], [7.19, 3.599, 20.658], [7.192, 1.076, 20.859], [8.944, 8.818, 22.622], [3.215, 1.674, 11.688], [5.483, 10.019, 14.413], [7.19, 4.856, 22.242], [7.468, 3.82, 18.508], [3.637, 9.31, 18.573], [8.943, 7.673, 19.047], [8.947, 0.759, 22.67], [8.725, 6.62, 17.07], [1.935, 2.537, 19.097], [3.633, 2.522, 17.005], [7.159, 0.437, 17.239], [8.839, 6.054, 15.116], [3.701, 8.849, 20.663], [7.452, 8.13, 16.996], [8.943, 7.444, 21.15], [5.545, 2.861, 18.748], [5.435, 6.676, 17.342], [2.244, 9.56, 14.604], [4.022, 5.597, 17.659], [0.022, 7.766, 10.696], [1.966, 0.988, 16.186], [1.069, 0.978, 13.169], [2.416, 6.739, 14.956], [10.239, 10.169, 15.617], [7.809, 5.426, 10.886]]}, "structure_after_r2SCAN": {"cell_angstrom": [10.5, 10.5, 28.0], "elements": "O O O O O Si O Si O O O O Si O Si O Si O Si O O O O Si O Si Si Si O Si O O O Si O Si Si O Si Si O O Si O O Si O Si O O O O O O O Si Si O O O O Si O O O O O O Si O O Si O Hf O O O O Hf Hf O O Hf O O Hf O O Hf O Hf O O O O O Hf O Hf O O O O O O O Hf O O O Hf Hf Hf O O Hf O Hf Hf O O O Hf Hf Hf O O O O O O Hf Hf Hf O O Hf O O O O O O Hf O Ge O O Sr Sr O O O Ge", "tags": "0001011101010110011000000001011011100000001011011100110001011111101111011222212112112211212122221211222212212112211212122211112221121112111112121111111111", "positions_angstrom": [[1.98, 3.914, 8.087], [7.871, 2.614, 8.205], [5.545, 5.747, 6.709], [5.063, 8.045, 10.428], [4.013, 0.08, 6.129], [1.647, 1.768, 11.88], [6.254, 5.219, 10.101], [0.923, 4.827, 11.845], [9.98, 6.447, 5.327], [7.94, 4.044, 13.871], [4.756, 4.007, 8.476], [7.398, 0.254, 12.368], [0.583, 4.335, 8.816], [7.315, 9.489, 10.047], [4.108, 8.857, 11.429], [0.914, 9.46, 9.066], [7.845, 2.907, 6.59], [1.193, 3.283, 11.973], [2.061, 10.474, 9.652], [8.814, 4.104, 6.068], [8.344, 1.584, 5.754], [6.611, 7.559, 8.386], [1.002, 4.284, 5.673], [5.262, 9.753, 6.745], [1.362, 9.98, 6.552], [8.335, 0.04, 6.277], [10.143, 5.045, 6.167], [7.581, 2.87, 14.901], [5.351, 8.254, 6.121], [4.634, 2.47, 11.663], [6.049, 2.553, 15.247], [2.798, 0.661, 8.38], [10.121, 5.223, 12.697], [8.29, 10.356, 11.103], [4.175, 10.533, 16.339], [9.176, 7.733, 5.965], [5.084, 4.227, 6.907], [10.095, 8.07, 7.262], [2.203, 3.553, 6.499], [0.196, 9.522, 7.618], [6.27, 3.27, 6.339], [4.989, 9.603, 8.332], [5.928, 0.365, 12.954], [9.394, 0.018, 7.532], [8.756, 1.16, 10.259], [5.269, 3.981, 9.984], [2.123, 1.965, 6.194], [2.262, 7.095, 13.255], [8.499, 1.581, 14.605], [5.595, 2.378, 10.314], [6.756, 10.362, 6.616], [8.835, 9.25, 5.348], [0.923, 7.932, 12.905], [4.923, 10.134, 11.894], [10.26, 2.956, 8.989], [2.582, 0.539, 6.781], [6.294, 7.138, 6.838], [2.808, 9.414, 10.621], [7.734, 7.048, 6.158], [3.628, 7.944, 12.716], [8.402, 3.736, 10.66], [8.689, 5.432, 13.528], [8.779, 6.503, 9.803], [2.147, 5.758, 12.343], [1.241, 1.064, 10.485], [10.331, 5.324, 7.77], [4.251, 4.034, 11.304], [0.814, 5.143, 10.225], [8.771, 2.607, 9.566], [5.512, 1.941, 12.892], [3.7, 4.014, 6.09], [6.05, 8.741, 9.328], [8.113, 3.245, 16.429], [2.093, 7.688, 20.806], [5.591, 1.005, 22.334], [0.343, 1.318, 20.508], [5.59, 3.812, 22.272], [2.076, 7.802, 18.708], [9.094, 2.438, 20.801], [5.449, 1.526, 16.845], [0.26, 2.481, 16.613], [2.091, 1.005, 22.329], [3.634, 3.927, 18.128], [5.467, 10.613, 18.538], [5.595, 9.065, 22.28], [5.594, 7.689, 20.811], [5.579, 7.979, 18.495], [9.583, 9.618, 11.771], [3.844, 10.354, 21.906], [1.926, 10.359, 18.006], [0.345, 10.356, 21.904], [5.414, 7.37, 15.402], [3.843, 1.319, 20.514], [9.094, 6.252, 22.331], [5.588, 6.251, 22.334], [7.347, 9.097, 20.329], [0.414, 9.757, 13.7], [0.343, 6.571, 20.512], [9.212, 1.203, 16.457], [9.375, 5.161, 17.948], [2.092, 6.252, 22.327], [3.843, 6.572, 20.511], [2.089, 3.812, 22.267], [7.342, 6.573, 20.519], [9.33, 10.397, 18.12], [3.836, 3.842, 20.317], [0.34, 5.101, 21.896], [3.527, 8.258, 16.751], [0.343, 9.092, 20.326], [1.812, 4.93, 17.501], [0.332, 3.675, 18.165], [3.839, 5.102, 21.898], [5.592, 2.437, 20.805], [9.056, 2.654, 18.716], [7.76, 6.094, 12.37], [7.344, 10.355, 21.91], [6.967, 5.799, 17.327], [2.092, 2.437, 20.798], [7.369, 9.56, 18.208], [2.096, 9.063, 22.275], [9.092, 3.813, 22.27], [0.338, 3.843, 20.313], [2.195, 6.769, 16.847], [4.174, 8.936, 14.943], [0.357, 9.106, 18.224], [0.329, 7.618, 16.737], [7.341, 3.846, 20.319], [7.343, 1.323, 20.52], [9.095, 9.064, 22.283], [3.248, 1.678, 11.849], [5.674, 10.112, 14.322], [7.341, 5.102, 21.903], [7.611, 4.034, 18.182], [3.75, 9.544, 18.252], [9.084, 7.902, 18.717], [9.098, 1.006, 22.331], [8.86, 6.846, 16.823], [2.083, 2.746, 18.766], [3.765, 2.726, 16.654], [7.292, 0.673, 16.947], [8.957, 6.266, 14.877], [3.852, 9.095, 20.324], [7.572, 8.346, 16.686], [9.094, 7.691, 20.812], [5.682, 3.053, 18.426], [5.566, 6.871, 17.052], [2.317, 9.621, 14.394], [4.171, 5.796, 17.428], [-0.012, 7.686, 10.602], [2.103, 1.223, 15.778], [1.007, 1.047, 13.147], [2.52, 6.804, 14.806], [10.344, 10.266, 15.516], [7.864, 5.445, 10.715]]}, "run_times": ["melt and quench of 2 cells with the learned potential PET-MAD, 64 runs (154 atoms): 1,842 to 5,367 s each on 4 vCPUs (AMD EPYC, Intel Xeon).", "r²SCAN relaxation, 128 runs (154 atoms): 109 to 813 s each on 16 vCPUs (AMD EPYC, Intel Xeon).", "HSE06 single point, 4 runs (154 atoms): 447 to 645 s each on 16 vCPUs (AMD EPYC)."]}